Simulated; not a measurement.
{"material": "amorphous P₀.₇Mg₀.₃O₂.₀₅ on Si", "family": "amorphous insulators on silicon, germanium and other cubic channels", "design": {"channel": "Si", "host": "P", "guest": "Mg", "share": 0.3, "nitrogen": 0}, "what": "one periodic stack of amorphous P₀.₇Mg₀.₃O₂.₀₅ and Si(001), with two interfaces", "formula": "Mg12O98P28Si88", "method": "A stack is periodic, with two abrupt interfaces on Si(001), and has no native oxide, interlayer, hydrogen or fixed charge. The insulator has just enough extra anions to take the electrons of the faces' cut bonds. The insulator was melted and quenched between the faces by the learned potential PET-MAD, with every mass set to 25 u, under restraints that keep the channel whole, its back bonds free of anions, the anions apart and the film unpolarised. Then r²SCAN relaxed it for up to about eight steps at one k-point, with the channel's inner planes held, and lined up the two sides by the potentials at their atoms. The insulator's edges are medians over 6 cells of the glass alone, which PET-MAD quenched and r²SCAN relaxed. They are from PBE0 with 1/ε∞ of exact exchange, in one snapshot of PET-MAD's zero-point and 300 K vibrations. The channel's edges are HSE06's at r²SCAN's lattice, with the valence edge raised as spin–orbit coupling raises r²SCAN's. The code is our DFT code, but for the channel's lattice and spin–orbit shift and the glass's ε∞, which are VASP's.", "check_against_measurements": {"summary": "This method failed its check, against internal photoemission from one group on 12 channels and photoemission from seven groups on silicon. Between channels, a change in the insulator's conduction edge over the channel's valence edge was 0.68 eV off (root mean square), where 0.5 was allowed and predicting no change gives 0.70. A change of insulator was 0.69 eV off for electrons, against 0.64, and 0.87 for holes, against 0.92. Without silica, both were about twice as far off as predicting no change. Against internal photoemission, the conduction edges of insulators other than silica lay 0.5 eV too low on silicon, on average, and 0.5 eV too high on germanium. Barriers for holes were 0.7 eV too high on average, and Al₂O₃'s and HfO₂'s on silicon 0.9 to 2.3 eV too high. Nine of the alloy channels weren't compared, SiGe among them. The channel's gap, which the barrier for electrons subtracts, is unchecked, as are the density, the permittivity and the bonds.", "properties": {}}, "caveats": ["The potential feels no long-range field, and it sets where the ions near the interface end up, and so the interface's dipole. Melting eight pairs again in r²SCAN moved their mean barriers by up to 0.7 eV, and the standard errors leave that out.", "A stack has a gap if r²SCAN gives it over 0.3 eV at its one k-point. The others are averaged in, and the mean is unsound if they are the majority.", "By our own rule, a cell is partly crystallised if its cations' strongest Bragg peak is over half a perfect crystal's. Glassy ones have 0.15 to 0.4 of it, and some lie between.", "The hybrid's gaps of these glasses can miss those of real films by about 2 eV either way. Silica's is 9.9 eV against a measured 8.9 (Afanas'ev and Stesmans, 2000)."], "this_stack": {"electron_barrier_ev": null, "hole_barrier_ev": null, "r2scan_gap_at_one_k_point_ev": 0.08}, "mean_of_all_stacks": {"electron_barrier_ev": null, "hole_barrier_ev": null, "percent_with_a_gap": 30.0}, "partly_crystallised": false, "strongest_bragg_peak_of_the_cations": 0.269, "mean_atom_of_the_channel_faces": {"bonds_to_insulator_anions": 2.188, "bonds_to_insulator_cations": 0.0, "bonds_along_the_face": 0.0, "share_with_under_four_bonds": 0.0}, "largest_force_left_ev_angstrom": 0.134, "quench_ps": 14.4, "structure_from_learned_potential": {"lattice_angstrom": [[10.88, 0.0, 0.0], [0.0, 10.88, 0.0], [0.0, 0.0, 34.959]], "sites_fractional": [["Si", 0.9726, 0.9633, 0.386], ["Si", 0.2372, 0.2816, 0.3858], ["Si", 0.9927, 0.5523, 0.4078], ["Si", 0.2234, 0.7296, 0.3932], ["Si", 0.5231, 0.0276, 0.3863], ["Si", 0.7285, 0.2289, 0.3866], ["Si", 0.5416, 0.5189, 0.3854], ["Si", 0.7453, 0.7546, 0.3899], ["Si", 0.1088, 0.4001, 0.3489], ["Si", 0.3722, 0.1395, 0.3521], ["Si", 0.1267, 0.8678, 0.3502], ["Si", 0.3741, 0.6219, 0.3548], ["Si", 0.6318, 0.3723, 0.3463], ["Si", 0.8787, 0.1237, 0.3508], ["Si", 0.6238, 0.8776, 0.3496], ["Si", 0.8773, 0.6239, 0.3533], ["Si", 0.0023, 0.2544, 0.3122], ["Si", 0.2518, 0.0027, 0.3132], ["Si", 0.9996, 0.7465, 0.3117], ["Si", 0.2518, 0.5024, 0.3118], ["Si", 0.4985, 0.2512, 0.3102], ["Si", 0.7517, 0.0009, 0.3111], ["Si", 0.4949, 0.7494, 0.3129], ["Si", 0.7578, 0.5016, 0.3112], ["Si", 0.125, 0.125, 0.2723], ["Si", 0.375, 0.375, 0.2723], ["Si", 0.125, 0.625, 0.2723], ["Si", 0.375, 0.875, 0.2723], ["Si", 0.625, 0.125, 0.2723], ["Si", 0.875, 0.375, 0.2723], ["Si", 0.625, 0.625, 0.2723], ["Si", 0.875, 0.875, 0.2723], ["Si", 0.0, 0.0, 0.2334], ["Si", 0.25, 0.25, 0.2334], ["Si", 0.0, 0.5, 0.2334], ["Si", 0.25, 0.75, 0.2334], ["Si", 0.5, 0.0, 0.2334], ["Si", 0.75, 0.25, 0.2334], ["Si", 0.5, 0.5, 0.2334], ["Si", 0.75, 0.75, 0.2334], ["Si", 0.125, 0.375, 0.1945], ["Si", 0.375, 0.125, 0.1945], ["Si", 0.125, 0.875, 0.1945], ["Si", 0.375, 0.625, 0.1945], ["Si", 0.625, 0.375, 0.1945], ["Si", 0.875, 0.125, 0.1945], ["Si", 0.625, 0.875, 0.1945], ["Si", 0.875, 0.625, 0.1945], ["Si", 0.0, 0.25, 0.1556], ["Si", 0.25, 0.0, 0.1556], ["Si", 0.0, 0.75, 0.1556], ["Si", 0.25, 0.5, 0.1556], ["Si", 0.5, 0.25, 0.1556], ["Si", 0.75, 0.0, 0.1556], ["Si", 0.5, 0.75, 0.1556], ["Si", 0.75, 0.5, 0.1556], ["Si", 0.125, 0.125, 0.1167], ["Si", 0.375, 0.375, 0.1167], ["Si", 0.125, 0.625, 0.1167], ["Si", 0.375, 0.875, 0.1167], ["Si", 0.625, 0.125, 0.1167], ["Si", 0.875, 0.375, 0.1167], ["Si", 0.625, 0.625, 0.1167], ["Si", 0.875, 0.875, 0.1167], ["Si", 0.9989, 0.0029, 0.0767], ["Si", 0.2449, 0.2497, 0.0777], ["Si", 0.0036, 0.5024, 0.0764], ["Si", 0.2503, 0.7457, 0.0752], ["Si", 0.5012, 0.999, 0.079], ["Si", 0.7516, 0.25, 0.0793], ["Si", 0.4952, 0.5059, 0.0786], ["Si", 0.7542, 0.7503, 0.0765], ["Si", 0.1279, 0.3753, 0.0366], ["Si", 0.3712, 0.1219, 0.0416], ["Si", 0.1233, 0.8783, 0.0382], ["Si", 0.3784, 0.6184, 0.0339], ["Si", 0.6245, 0.3799, 0.0442], ["Si", 0.8647, 0.1229, 0.0394], ["Si", 0.635, 0.8867, 0.0393], ["Si", 0.8816, 0.6291, 0.0363], ["Si", 0.9943, 0.3286, 0.9853], ["Si", 0.2769, 0.9763, 0.0012], ["Si", 0.9983, 0.7656, 0.9965], ["Si", 0.2926, 0.4498, 0.9962], ["Si", 0.5026, 0.2489, 0.0089], ["Si", 0.7126, 0.0479, 0.9978], ["Si", 0.4938, 0.7751, 0.0031], ["Si", 0.7656, 0.4774, 0.0044], ["O", 0.8502, 0.9949, 0.8397], ["O", 0.7002, 0.0332, 0.6127], ["O", 0.4607, 0.706, 0.8192], ["O", 0.6566, 0.2545, 0.7056], ["P", 0.1231, 0.4559, 0.9256], ["O", 0.2949, 0.374, 0.4198], ["P", 0.7917, 0.6587, 0.4645], ["P", 0.6061, 0.9396, 0.6115], ["O", 0.388, 0.1588, 0.5493], ["P", 0.6283, 0.6887, 0.5707], ["P", 0.8589, 0.9218, 0.9387], ["O", 0.0693, 0.9645, 0.7493], ["Mg", 0.3205, 0.714, 0.7861], ["O", 0.4616, 0.9554, 0.4229], ["O", 0.1645, 0.4011, 0.8144], ["O", 0.1629, 0.122, 0.4784], ["O", 0.1576, 0.7748, 0.5289], ["O", 0.2684, 0.1348, 0.7488], ["O", 0.3868, 0.8772, 0.9994], ["O", 0.1855, 0.8096, 0.8028], ["O", 0.5423, 0.9037, 0.8496], ["O", 0.6045, 0.1501, 0.9901], ["O", 0.4234, 0.1438, 0.9355], ["O", 0.1195, 0.566, 0.9004], ["Mg", 0.5714, 0.1987, 0.9057], ["O", 0.6226, 0.4667, 0.6861], ["O", 0.7514, 0.012, 0.9532], ["Mg", 0.8285, 0.823, 0.8567], ["O", 0.6828, 0.4911, 0.8915], ["O", 0.5483, 0.8911, 0.6495], ["P", 0.969, 0.0585, 0.7466], ["P", 0.0903, 0.8242, 0.5612], ["O", 0.8892, 0.4244, 0.8689], ["Mg", 0.3386, 0.1184, 0.4913], ["O", 0.989, 0.4062, 0.4247], ["O", 0.7675, 0.6555, 0.5675], ["O", 0.9481, 0.7876, 0.5624], ["O", 0.3496, 0.7165, 0.9331], ["O", 0.4234, 0.2517, 0.4646], ["O", 0.3689, 0.6949, 0.6035], ["O", 0.7457, 0.7644, 0.4395], ["O", 0.7184, 0.265, 0.8786], ["P", 0.5693, 0.7886, 0.8231], ["P", 0.597, 0.7682, 0.6731], ["O", 0.1185, 0.9096, 0.592], ["O", 0.7828, 0.3033, 0.4247], ["P", 0.3938, 0.8644, 0.451], ["O", 0.3606, 0.2901, 0.7014], ["O", 0.8697, 0.3747, 0.4886], ["O", 0.969, 0.1245, 0.7904], ["O", 0.0883, 0.7145, 0.9657], ["Mg", 0.1793, 0.7233, 0.9193], ["O", 0.5425, 0.0212, 0.7368], ["Mg", 0.231, 0.9759, 0.7756], ["O", 0.7219, 0.7403, 0.662], ["O", 0.4898, 0.676, 0.6654], ["O", 0.017, 0.4497, 0.9563], ["O", 0.3792, 0.9642, 0.8933], ["P", 0.6213, 0.4718, 0.9322], ["P", 0.7081, 0.3863, 0.7088], ["O", 0.3594, 0.9438, 0.4845], ["O", 0.8644, 0.8662, 0.3917], ["O", 0.6265, 0.1275, 0.4017], ["O", 0.964, 0.9934, 0.9228], ["O", 0.503, 0.1256, 0.8596], ["P", 0.4841, 0.7092, 0.922], ["Mg", 0.5178, 0.6069, 0.485], ["P", 0.1036, 0.8333, 0.8378], ["Mg", 0.0384, 0.3515, 0.8501], ["O", 0.7082, 0.4205, 0.8245], ["O", 0.467, 0.2153, 0.6183], ["O", 0.9897, 0.1746, 0.858], ["Mg", 0.695, 0.1183, 0.7408], ["O", 0.1714, 0.356, 0.7424], ["O", 0.8445, 0.3972, 0.7023], ["O", 0.7135, 0.5261, 0.9619], ["O", 0.9647, 0.5615, 0.5406], ["O", 0.5863, 0.6077, 0.6044], ["Mg", 0.9755, 0.3362, 0.7338], ["O", 0.0332, 0.9988, 0.4301], ["O", 0.5955, 0.3402, 0.94], ["O", 0.4187, 0.4813, 0.6347], ["O", 0.8412, 0.7279, 0.5027], ["O", 0.9824, 0.7682, 0.8361], ["O", 0.9616, 0.1973, 0.4516], ["Mg", 0.0502, 0.1531, 0.9139], ["P", 0.5145, 0.8919, 0.7467], ["P", 0.9629, 0.0673, 0.8312], ["O", 0.1211, 0.6319, 0.411], ["O", 0.9089, 0.6074, 0.4457], ["O", 0.8974, 0.3776, 0.7841], ["P", 0.7596, 0.3554, 0.7868], ["O", 0.2524, 0.0001, 0.9549], ["O", 0.8903, 0.8597, 0.9787], ["P", 0.4376, 0.0071, 0.853], ["O", 0.0179, 0.201, 0.9664], ["O", 0.1153, 0.3393, 0.9021], ["O", 0.6879, 0.7365, 0.836], ["O", 0.5735, 0.8013, 0.7158], ["P", 0.4473, 0.6115, 0.6252], ["O", 0.3537, 0.3396, 0.7734], ["O", 0.9984, 0.1693, 0.7221], ["O", 0.2421, 0.4615, 0.9517], ["O", 0.5947, 0.8534, 0.7823], ["O", 0.3811, 0.8558, 0.7525], ["O", 0.5156, 0.4277, 0.424], ["O", 0.6899, 0.429, 0.7542], ["O", 0.2649, 0.5565, 0.7698], ["O", 0.4015, 0.3472, 0.9908], ["P", 0.8882, 0.6694, 0.5415], ["O", 0.3887, 0.479, 0.4792], ["P", 0.3181, 0.0681, 0.9206], ["O", 0.8041, 0.8298, 0.9118], ["P", 0.4462, 0.1324, 0.5862], ["O", 0.5575, 0.6762, 0.5354], ["O", 0.8517, 0.3559, 0.9973], ["O", 0.082, 0.982, 0.8322], ["P", 0.7574, 0.3904, 0.8667], ["O", 0.6376, 0.6279, 0.3943], ["O", 0.1719, 0.8215, 0.8746], ["O", 0.5042, 0.5482, 0.9319], ["O", 0.7207, 0.2238, 0.7858], ["O", 0.1483, 0.1792, 0.4089], ["Mg", 0.4908, 0.3559, 0.6685], ["P", 0.0828, 0.1241, 0.444], ["O", 0.5576, 0.7511, 0.9614], ["P", 0.2355, 0.427, 0.7793], ["O", 0.8389, 0.0132, 0.7413], ["P", 0.8971, 0.3304, 0.4506], ["O", 0.2756, 0.82, 0.4283], ["O", 0.2191, 0.1253, 0.8977], ["O", 0.3518, 0.9986, 0.8201], ["O", 0.6299, 0.8294, 0.5837], ["P", 0.4052, 0.3805, 0.4495], ["O", 0.4802, 0.9955, 0.5904], ["P", 0.2961, 0.2621, 0.7377], ["O", 0.6944, 0.5702, 0.4757], ["O", 0.4712, 0.7542, 0.4587]]}, "structure_after_r2scan": {"lattice_angstrom": [[10.88, 0.0, 0.0], [0.0, 10.88, 0.0], [0.0, 0.0, 34.959]], "sites_fractional": [["Si", 0.9691, 0.961, 0.3849], ["Si", 0.2359, 0.278, 0.3851], ["Si", 0.9953, 0.5446, 0.4028], ["Si", 0.2212, 0.7279, 0.3913], ["Si", 0.5215, 0.0268, 0.3859], ["Si", 0.7262, 0.2275, 0.386], ["Si", 0.5379, 0.5179, 0.3844], ["Si", 0.7414, 0.7547, 0.389], ["Si", 0.1082, 0.4005, 0.3492], ["Si", 0.3708, 0.1382, 0.3521], ["Si", 0.1244, 0.8673, 0.3494], ["Si", 0.3719, 0.621, 0.354], ["Si", 0.6299, 0.3713, 0.3462], ["Si", 0.8779, 0.1244, 0.3507], ["Si", 0.621, 0.879, 0.3489], ["Si", 0.8714, 0.6266, 0.3528], ["Si", 0.0018, 0.2542, 0.312], ["Si", 0.2508, 0.0017, 0.3128], ["Si", 0.9974, 0.7451, 0.3112], ["Si", 0.251, 0.5015, 0.3112], ["Si", 0.4975, 0.2499, 0.3101], ["Si", 0.7512, 0.0008, 0.3109], ["Si", 0.4944, 0.7487, 0.3125], ["Si", 0.7564, 0.5008, 0.3109], ["Si", 0.125, 0.125, 0.2723], ["Si", 0.375, 0.375, 0.2723], ["Si", 0.125, 0.625, 0.2723], ["Si", 0.375, 0.875, 0.2723], ["Si", 0.625, 0.125, 0.2723], ["Si", 0.875, 0.375, 0.2723], ["Si", 0.625, 0.625, 0.2723], ["Si", 0.875, 0.875, 0.2723], ["Si", 0.0, 0.0, 0.2334], ["Si", 0.25, 0.25, 0.2334], ["Si", 0.0, 0.5, 0.2334], ["Si", 0.25, 0.75, 0.2334], ["Si", 0.5, 0.0, 0.2334], ["Si", 0.75, 0.25, 0.2334], ["Si", 0.5, 0.5, 0.2334], ["Si", 0.75, 0.75, 0.2334], ["Si", 0.125, 0.375, 0.1945], ["Si", 0.375, 0.125, 0.1945], ["Si", 0.125, 0.875, 0.1945], ["Si", 0.375, 0.625, 0.1945], ["Si", 0.625, 0.375, 0.1945], ["Si", 0.875, 0.125, 0.1945], ["Si", 0.625, 0.875, 0.1945], ["Si", 0.875, 0.625, 0.1945], ["Si", 0.0, 0.25, 0.1556], ["Si", 0.25, 0.0, 0.1556], ["Si", 0.0, 0.75, 0.1556], ["Si", 0.25, 0.5, 0.1556], ["Si", 0.5, 0.25, 0.1556], ["Si", 0.75, 0.0, 0.1556], ["Si", 0.5, 0.75, 0.1556], ["Si", 0.75, 0.5, 0.1556], ["Si", 0.125, 0.125, 0.1167], ["Si", 0.375, 0.375, 0.1167], ["Si", 0.125, 0.625, 0.1167], ["Si", 0.375, 0.875, 0.1167], ["Si", 0.625, 0.125, 0.1167], ["Si", 0.875, 0.375, 0.1167], ["Si", 0.625, 0.625, 0.1167], ["Si", 0.875, 0.875, 0.1167], ["Si", 0.0013, 0.0018, 0.0767], ["Si", 0.2461, 0.2479, 0.0779], ["Si", 0.0032, 0.5017, 0.0763], ["Si", 0.2498, 0.7454, 0.0754], ["Si", 0.5008, 0.9982, 0.0789], ["Si", 0.7503, 0.2518, 0.0794], ["Si", 0.4951, 0.5054, 0.0785], ["Si", 0.7546, 0.7492, 0.0763], ["Si", 0.1288, 0.3735, 0.0374], ["Si", 0.3695, 0.1186, 0.0413], ["Si", 0.1226, 0.876, 0.0376], ["Si", 0.3754, 0.6161, 0.0339], ["Si", 0.6219, 0.3782, 0.0437], ["Si", 0.8607, 0.1188, 0.0404], ["Si", 0.6314, 0.8821, 0.0393], ["Si", 0.8792, 0.6254, 0.0355], ["Si", 0.9957, 0.3203, 0.9873], ["Si", 0.2775, 0.9716, 0.001], ["Si", 0.9994, 0.7595, 0.9968], ["Si", 0.2917, 0.4461, 0.9968], ["Si", 0.5008, 0.2458, 0.0089], ["Si", 0.7083, 0.0436, 0.9985], ["Si", 0.4912, 0.7701, 0.0031], ["Si", 0.766, 0.47, 0.0039], ["O", 0.844, 0.9855, 0.8403], ["O", 0.6614, 0.0155, 0.6149], ["O", 0.4558, 0.6896, 0.8171], ["O", 0.6402, 0.2352, 0.7033], ["P", 0.1198, 0.4476, 0.9269], ["O", 0.2916, 0.3713, 0.4191], ["P", 0.7923, 0.6504, 0.4616], ["P", 0.5688, 0.9206, 0.6123], ["O", 0.3744, 0.1477, 0.5487], ["P", 0.6196, 0.6777, 0.5694], ["P", 0.8557, 0.9158, 0.9391], ["O", 0.0595, 0.9479, 0.7498], ["Mg", 0.3092, 0.6982, 0.7867], ["O", 0.4653, 0.9504, 0.4225], ["O", 0.1577, 0.3899, 0.814], ["O", 0.157, 0.117, 0.4777], ["O", 0.125, 0.7728, 0.5088], ["O", 0.2599, 0.1186, 0.7493], ["O", 0.3876, 0.8742, 0.9955], ["O", 0.1766, 0.7941, 0.8043], ["O", 0.5327, 0.8875, 0.8485], ["O", 0.6026, 0.147, 0.9898], ["O", 0.4218, 0.1347, 0.9344], ["O", 0.1147, 0.556, 0.9009], ["Mg", 0.5711, 0.1856, 0.9052], ["O", 0.6116, 0.4466, 0.6837], ["O", 0.7503, 0.0073, 0.9542], ["Mg", 0.8185, 0.8141, 0.8575], ["O", 0.6805, 0.4777, 0.8894], ["O", 0.5118, 0.8655, 0.6496], ["P", 0.9603, 0.0431, 0.7468], ["P", 0.084, 0.8332, 0.5435], ["O", 0.8844, 0.4134, 0.8646], ["Mg", 0.3322, 0.1146, 0.4903], ["O", 0.9873, 0.4023, 0.4232], ["O", 0.7629, 0.6752, 0.5685], ["O", 0.9516, 0.7893, 0.5578], ["O", 0.3528, 0.7044, 0.9317], ["O", 0.4202, 0.2461, 0.4628], ["O", 0.3619, 0.6589, 0.5995], ["O", 0.7438, 0.7605, 0.4388], ["O", 0.7174, 0.2513, 0.8771], ["P", 0.5618, 0.7753, 0.8214], ["P", 0.571, 0.7463, 0.6723], ["O", 0.1336, 0.9292, 0.568], ["O", 0.7792, 0.3028, 0.4242], ["P", 0.3922, 0.8607, 0.4496], ["O", 0.3496, 0.2727, 0.7011], ["O", 0.8711, 0.3716, 0.4876], ["O", 0.9607, 0.1111, 0.7901], ["O", 0.0901, 0.7069, 0.9661], ["Mg", 0.1814, 0.7114, 0.92], ["O", 0.5311, 0.9981, 0.7313], ["Mg", 0.2189, 0.9623, 0.7779], ["O", 0.6986, 0.732, 0.6617], ["O", 0.475, 0.6448, 0.6627], ["O", 0.0146, 0.4407, 0.9575], ["O", 0.3737, 0.9543, 0.8932], ["P", 0.6229, 0.4601, 0.931], ["P", 0.6952, 0.3663, 0.7069], ["O", 0.3564, 0.9404, 0.483], ["O", 0.8594, 0.8669, 0.3917], ["O", 0.6249, 0.1261, 0.4017], ["O", 0.9597, 0.9871, 0.9223], ["O", 0.5027, 0.1105, 0.8589], ["P", 0.4887, 0.6991, 0.922], ["Mg", 0.5175, 0.5974, 0.4812], ["P", 0.0947, 0.8212, 0.8392], ["Mg", 0.0391, 0.3401, 0.8521], ["O", 0.6978, 0.4024, 0.8224], ["O", 0.4399, 0.1934, 0.62], ["O", 0.9882, 0.1639, 0.8577], ["Mg", 0.6821, 0.0979, 0.7388], ["O", 0.1619, 0.3401, 0.7422], ["O", 0.8315, 0.3728, 0.7001], ["O", 0.719, 0.512, 0.9597], ["O", 0.9496, 0.5551, 0.545], ["O", 0.5846, 0.5882, 0.6021], ["Mg", 0.9664, 0.3196, 0.732], ["O", 0.0301, 0.9954, 0.4291], ["O", 0.5946, 0.329, 0.9385], ["O", 0.4216, 0.4482, 0.6302], ["O", 0.8379, 0.7172, 0.5012], ["O", 0.973, 0.7579, 0.8375], ["O", 0.9585, 0.1946, 0.4498], ["Mg", 0.0493, 0.1435, 0.9154], ["P", 0.4969, 0.8742, 0.7453], ["P", 0.9571, 0.0566, 0.8316], ["O", 0.1203, 0.6297, 0.4093], ["O", 0.9091, 0.6035, 0.4425], ["O", 0.8838, 0.3602, 0.7808], ["P", 0.7473, 0.3372, 0.7845], ["O", 0.2464, 0.9979, 0.9548], ["O", 0.8913, 0.8524, 0.9781], ["P", 0.432, 0.9948, 0.8529], ["O", 0.0175, 0.1921, 0.9681], ["O", 0.1115, 0.3296, 0.9037], ["O", 0.6834, 0.7276, 0.8329], ["O", 0.54, 0.7714, 0.7151], ["P", 0.4434, 0.5797, 0.6215], ["O", 0.3442, 0.3245, 0.773], ["O", 0.9914, 0.1517, 0.7216], ["O", 0.24, 0.4553, 0.952], ["O", 0.5817, 0.8422, 0.7802], ["O", 0.3637, 0.8446, 0.7533], ["O", 0.5115, 0.4288, 0.4237], ["O", 0.6759, 0.41, 0.7518], ["O", 0.2569, 0.5416, 0.7679], ["O", 0.4009, 0.3443, 0.9901], ["P", 0.8822, 0.6682, 0.5411], ["O", 0.385, 0.4719, 0.4792], ["P", 0.3146, 0.0609, 0.9202], ["O", 0.7979, 0.8254, 0.9123], ["P", 0.4177, 0.1157, 0.5869], ["O", 0.558, 0.6568, 0.533], ["O", 0.8516, 0.3471, 0.9982], ["O", 0.0755, 0.9696, 0.8316], ["P", 0.7532, 0.3767, 0.8645], ["O", 0.632, 0.628, 0.3939], ["O", 0.163, 0.8128, 0.876], ["O", 0.5079, 0.5393, 0.9315], ["O", 0.7067, 0.2061, 0.7831], ["O", 0.1472, 0.1762, 0.4084], ["Mg", 0.4842, 0.3253, 0.6671], ["P", 0.0791, 0.1208, 0.4429], ["O", 0.5574, 0.7405, 0.962], ["P", 0.2271, 0.4133, 0.7785], ["O", 0.8302, 0.9987, 0.7406], ["P", 0.8956, 0.3286, 0.4493], ["O", 0.2753, 0.819, 0.4261], ["O", 0.2172, 0.1186, 0.8966], ["O", 0.345, 0.9886, 0.8203], ["O", 0.5921, 0.8142, 0.5835], ["P", 0.4015, 0.3762, 0.4487], ["O", 0.4429, 0.9769, 0.592], ["P", 0.2866, 0.2453, 0.7377], ["O", 0.6948, 0.5615, 0.4725], ["O", 0.4667, 0.7492, 0.4583]]}, "definitions": "The barrier for holes is the channel's valence edge less the insulator's, and that for electrons is the insulator's conduction edge less the channel's. By our own rule, the glass's valence edge passes over one filled level for every 20 anions, which in oxides usually puts it 0.2 to 0.7 eV under the highest, and with nitrogen can put it further. Its conduction edge passes over up to as many empty levels that are spread over fewer than ten atoms.", "notes_on_the_results": {"why_null": "Most of this design's stacks have no gap, so charge can cross their interfaces and pin the line-up. The mean barriers are left null, as are those of each stack with no gap."}, "run_times": ["r²SCAN and HSE06 on the channel's crystal in our DFT code (8 atoms): 26 s on 16 vCPUs (Intel Xeon).", "melt, quench and vibrations of the glass with PET-MAD, 6 runs (113 atoms): 2,626 to 3,773 s each on 4 vCPUs (AMD EPYC).", "r²SCAN relaxation of the glass in our DFT code, 6 runs (113 atoms): 287 to 612 s each on 16 vCPUs (AMD EPYC, Intel Xeon).", "levels of the glass in our DFT code, once with HSE06 and twice with dielectric-dependent PBE0, 6 runs (113 atoms): 266 to 525 s each on 16 vCPUs (AMD EPYC).", "melt and quench of the insulator on the channel with PET-MAD, 10 runs (226 atoms): 773 to 1,288 s each on 16 vCPUs (AMD EPYC, Intel Xeon).", "r²SCAN relaxation of the stack in our DFT code, 10 runs (226 atoms): 145 to 548 s each on 16 vCPUs (AMD EPYC, Intel Xeon)."]}